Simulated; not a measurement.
{"formula": "K7O2I2Cl", "space_group": "I4/mmm", "property": "electric field gradients and quadrupole couplings", "method": {"name": "r²SCAN+rVV10", "program": "dft", "known_error": "In our tests on 74 crystals, 83 quadrupole couplings of various elements lay typically 10% from the measured ones, and within 25% four times in five, though small ones can be far off."}, "notes": ["The gradients are for atoms at rest. Vzz is the tensor's principal value of largest size. A coupling is the size of eQVzz/h, for the isotope's tabulated quadrupole moment Q (Stone, IAEA, INDC(NDS)-0833, 2021). A site's number counts its element's sites in the structure's order.", "Spin–orbit coupling is left out, which can move the gradients at and beside I. In our tests it moved some heavy elements' by next to nothing, and Bi's in Bi₂Se₃ by over half.", "The remaining notes are on the crystal's structure and ground state.", "The gap in r²SCAN+rVV10 is typically 20 to 30% too narrow, by our tests."], "values": {"sites": {"K1": {"Vzz_1e21_V_per_m2": -10.3, "asymmetry": 0.0, "isotope": "39K", "quadrupole_coupling_size_MHz": 15.0, "highest_NQR_line_MHz": 7.51}, "K2": {"Vzz_1e21_V_per_m2": -4.31, "asymmetry": 0.0, "isotope": "39K", "quadrupole_coupling_size_MHz": 6.29, "highest_NQR_line_MHz": 3.14}, "K3": {"Vzz_1e21_V_per_m2": -9.18, "asymmetry": 0.04, "isotope": "39K", "quadrupole_coupling_size_MHz": 13.4, "highest_NQR_line_MHz": 6.69}, "O": {"Vzz_1e21_V_per_m2": 0.135, "asymmetry": 0.0, "isotope": "17O", "quadrupole_coupling_size_MHz": 0.083, "highest_NQR_line_MHz": 0.025}, "I": {"Vzz_1e21_V_per_m2": -0.53, "asymmetry": 0.0, "isotope": "127I", "quadrupole_coupling_size_MHz": 8.89, "highest_NQR_line_MHz": 2.67}, "Cl": {"Vzz_1e21_V_per_m2": -0.79, "asymmetry": 0.0, "Vzz_axis": "along c", "isotope": "35Cl", "quadrupole_coupling_size_MHz": 1.57, "highest_NQR_line_MHz": 0.785}}}, "structure": {"cell": {"a": 5.165, "c": 27.391}, "sites": [["K", "2a", 0, 0, 0], ["K", "4e", 0, 0, 0.1865], ["K", "8g", 0, 0.5, 0.0897], ["O", "4e", 0, 0, 0.0936], ["I", "4e", 0, 0, 0.3163], ["Cl", "2b", 0, 0, 0.5]], "relaxed_in": "r²SCAN+rVV10", "starting_structure": "a calculated one from the Alexandria database"}, "ground_state": {"method": "r²SCAN+rVV10", "program": "dft", "energy_above_hull_meV_per_atom": 22, "magnetic_order": "none"}, "notes_on_the_results": {"notes": ["By Löwdin's projections, Cl's p orbital along the axis of Vzz holds 1.93 electrons, and the two across it 1.92 each on average. These counts move charge from anions to cations, so they compare only between sites with like neighbours, and to about 0.03 electron. In our tests an imbalance of under 0.2 electron followed the gradient poorly."]}, "run_times": {"this_property": ["r²SCAN+rVV10 single point with electric field gradients (12 atoms, 100 k-points): 24 s on 4 vCPUs (Intel Xeon).", "r²SCAN+rVV10 single point (12 atoms, 100 k-points): 31 s on 4 vCPUs (Intel Xeon).", "Together these used 3.7 vCPU-minutes."]}}